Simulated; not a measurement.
{"title": "Infrared bands before and after a step. Ligand swap with a co-reactant, on α-cristobalite SiO₂(101) with 4.9 single silanols per nm²: first MoCl₅ binds at O–H and loses Cl as HCl; and in this step AlEt₃ monomer swaps Et for the grafted group's Cl", "sort": "ligand swap with a co-reactant", "process": "Steps of this sort occur in a co-reactant's half-cycle of atomic layer deposition. These molecules and this surface are one of many combinations that were calculated for comparison, and need not be a working process.", "equation": "O–MoCl₄* + AlEt₃ → O–MoEtCl₃* + AlEt₂Cl", "notation": "A star marks what is bound to the surface. The atoms before a grafted atom count the surface's hydrogens that its ligands have taken, and it may be bonded to more. Et is ethyl. AlEt₃ arrives as a monomer.", "surface": "α-cristobalite SiO₂(101) with 4.9 single silanols per nm², carrying the product of O–H* + MoCl₅ → O–MoCl₄* + HCl. Its Mo atom is bonded to one O of the face's own", "molecules": ["MoCl₅, molybdenum pentachloride", "AlEt₃, triethylaluminium"], "series": [{"series": "on α-cristobalite SiO₂(101) with 4.9 single silanols per nm²: first MCl₅ binds at O–H and loses Cl as HCl; and in this step AlEt₃ monomer swaps Et for the grafted group's Cl", "what_changes": "the central atom M", "here": "Mo"}, {"series": "on α-cristobalite SiO₂(101) with 4.9 single silanols per nm²: first a precursor of Mo binds at O–H and loses Cl as HCl; and in this step AlEt₃ monomer swaps Et for the grafted group's Cl", "what_changes": "the rest of the precursor", "here": "MoCl₅"}, {"series": "on α-cristobalite SiO₂(101) with 4.9 single silanols per nm²: first MoCl₅ binds at O–H and loses Cl as HCl; and in this step a molecule swaps Et for the grafted group's Cl", "what_changes": "the molecule", "here": "AlEt₃ monomer"}], "method": {"structures": "The slab was cut from the bulk crystal, with two sheets of tetrahedra. Its lowest layers are held at the bulk's places, and their cut bonds are capped with H. Its top was annealed with the learned potential PET-MAD-S 1.6, and r²SCAN+rVV10 then chose among several forms. The cell has r²SCAN+rVV10's own lattice constants. A learned potential (or in a few steps a rule) proposed the step's product, and r²SCAN+rVV10 in our DFT code relaxed it and the surface before the step. Lower forms may exist. The periodic cell is 12.86 by 12.86 Å at 99°, with about 10 Å of vacuum along z. For this record each method relaxed all but the 40 held atoms again, in that same cell, by our quasi-Newton optimiser on VASP's forces, to 0.015 eV/Å unless a doubt says otherwise.", "dft": "Plane-wave PAW DFT in VASP 6.6.1, with a cutoff of 520 eV, the Γ point alone, Gaussian smearing of 0.01 eV, a dipole correction, and no spin unless a note says so. A value is r²SCAN+rVV10's unless it names another method.", "vibrations": "Each method's force constants are from central differences of its forces, at ±0.03 Å, or ±0.015 Å for an H on C, N, O, F or another H. Only the atoms whose positions are listed move: the added and the reacting groups, some other groups whose bond to H the step stretches, shortens or turns, and some of the atoms that hold them. The others are held in place, and atoms that a translation of the slab relates share their constants.", "bands": "A band gathers nearby modes with one assignment, and gives their summed intensity and their mean wavenumber, weighted by the intensities of r²SCAN+rVV10's modes. Another method's modes, and those with every moving H replaced by D, are matched by overlap, and left out where that is poor. Modes under 300 cm⁻¹ aren't given, nor the slab's own, nor most that are dark because like groups move out of phase. A band's coupling is the kinetic energy that the held neighbours would have as free masses, as a share of its own. It's stated from 4%, where the band is less sure, and the band is left out from 8%, or from 30% for a ligand's own motion. Some that are given still lie among the slab's own phonons, and would mix with them.", "assignments": "Our code makes the assignments, by each bond's share of the potential energy and the bends' kinetic energies. Shares are rough for bends, and for bonds in a ring or a bridge, so a name with a share under half is unsure too. “On” lists a group's bonded neighbours, and a dash says nothing of a bond's order. Symmetric and antisymmetric compare a bridge's bonds to like atoms, and otherwise the like bonds of the atom that is named first. A skeletal bend changes the directions of the named atom's bonds to heavy atoms. Its share is scaled down above 1100 cm⁻¹, where such motion is mostly recoil. A force constant is the Cartesian one between the bond's two atoms, along the bond, and not a valence one.", "intensities": "An intensity is the usual double-harmonic one, per mole of cells, for only the named directions of the field. The normal one is from the slope of the whole cell's dipole, so it includes the slab's screening, and is that for a field in the vacuum. That slope is found from the forces in fields of ±0.1 V/Å in PBEsol, and otherwise from the displacements. No in-plane one is given for a structure with spin, a gap under 0.5 eV or Born charges that failed our checks, where a band that looks weak may be strong for a field along the surface.", "anharmonicity": "“With anharmonicity” is an estimate for stretches of H, which takes each bond as a Morse oscillator whose exponent is from DFT's forces at ±0.06 Å, with one exponent for all of a carbon's H. It's rough for hydrogen-bonded groups."}, "known_errors": ["Against 27 measured bands of groups on oxides and nitrides, mostly as powders or films, r²SCAN+rVV10's wavenumbers (with anharmonicity for stretches of H, and otherwise harmonic) are a median 1.5% off, or 27 cm⁻¹, with 11 too high. 25 are within 6%, and the worst is 9% off. Of 24 differences of 20 cm⁻¹ or more between like bands, 19 have the right sign, and their median error is 60%. 2 more measured bands couldn't be matched with a calculated one. 1 hadn't finished, and couldn't turn the verdict. That missed our marks, which were a median of 2.5%, nine in ten within 6%, four signs in five, and differences to 50%.", "Intensities weren't checked on surfaces. In 21 measured bands of 8 small gases, r²SCAN+rVV10's are a median 18% off, and lie between 0.7 and 1.6 times the measured ones, which are themselves unsure by 10 to 20%.", "On 10 structures, letting one more shell of atoms move moved the bands above 1200 cm⁻¹ by a median of under 0.1% (at most 0.9%), and moved or split the lower ones by a median 0.7% (at most 7.4%). The former's intensities of over 10 km/mol changed by a median of under 1% (at most 87%).", "On 10 structures, a cutoff of 800 eV with finer grids (or on a metal a finer k-mesh and semicore shells) moved the bands above 1200 cm⁻¹ by a median 0.4% (at most 0.9%), and moved or split the lower ones by a median 0.2% (at most 2.1%). The former's intensities of over 10 km/mol changed by a median 3% (at most 25%).", "Wavenumbers are unscaled, and are for this one structure at rest, with its periodic images moving in phase. Overtones, Fermi resonances, line widths, temperature, other conformers and sites, and coupling to groups that are held are all left out."], "before_the_step": {"moving_atoms": "MoSiOCl₄", "modes_given": "4 of 21", "bands": [{"assignment": "Mo–O stretch of O on Mo and Si", "at": "O98", "share_percent": 54, "mixed_with": "Si–O stretch of O on Mo and Si (45%)", "modes": 1, "harmonic_per_cm": {"r²SCAN+rVV10": 954, "rev-vdW-DF2": 921, "PBEsol": 949}, "normal_intensity_km_per_mol": {"r²SCAN+rVV10": 370, "rev-vdW-DF2": 350, "PBEsol": 380}, "bond_Å": {"r²SCAN+rVV10": 1.791, "rev-vdW-DF2": 1.803, "PBEsol": 1.792}, "force_constant_eV_per_Å2": 28.7}, {"assignment": "antisymmetric Mo–Cl stretch of Cl on Mo", "at": "Cl115 Cl116", "modes": 1, "harmonic_per_cm": {"r²SCAN+rVV10": 434, "rev-vdW-DF2": 423, "PBEsol": 435}, "normal_intensity_km_per_mol": {"r²SCAN+rVV10": 0.3, "rev-vdW-DF2": 0.3, "PBEsol": 0.2}, "bond_Å": {"r²SCAN+rVV10": 2.246, "rev-vdW-DF2": 2.254, "PBEsol": 2.236}, "force_constant_eV_per_Å2": 14.7}, {"assignment": "symmetric Mo–Cl stretch of Cl on Mo", "at": "Cl114 Cl115 Cl116", "modes": 1, "harmonic_per_cm": {"r²SCAN+rVV10": 402, "rev-vdW-DF2": 392, "PBEsol": 404}, "normal_intensity_km_per_mol": {"r²SCAN+rVV10": 20, "rev-vdW-DF2": 18, "PBEsol": 24}, "bond_Å": {"r²SCAN+rVV10": 2.255, "rev-vdW-DF2": 2.262, "PBEsol": 2.244}, "force_constant_eV_per_Å2": 13.9}, {"assignment": "antisymmetric Mo–Cl stretch of Cl on Mo", "at": "Cl114", "coupling_percent": 10, "modes": 1, "harmonic_per_cm": {"r²SCAN+rVV10": 376, "rev-vdW-DF2": 372, "PBEsol": 384}, "normal_intensity_km_per_mol": {"r²SCAN+rVV10": 6.4, "rev-vdW-DF2": 5.8, "PBEsol": 3.8}, "bond_Å": {"r²SCAN+rVV10": 2.293, "rev-vdW-DF2": 2.298, "PBEsol": 2.277}, "force_constant_eV_per_Å2": 11.0}], "strongest_left_out_for_their_coupling": ["Si–O stretch of O on Mo and Si", "skeletal bend at Mo on four Cl and O"], "agreement": "rev-vdW-DF2's wavenumbers lie a mean 2.4% below r²SCAN+rVV10's, and it agrees on the order of 3 of 3 pairs of bands 20 to 200 cm⁻¹ apart. PBEsol's wavenumbers lie a mean 0.6% above r²SCAN+rVV10's, and it agrees on the order of 3 of 3 pairs of bands 20 to 200 cm⁻¹ apart.", "positions_Å": "Si74 1.21 10.54 11.00; O98 1.30 11.22 12.53; Mo112 1.12 11.02 14.30; Cl113 2.69 12.77 14.75; Cl114 -0.40 9.32 14.10; Cl115 2.50 9.65 15.42; Cl116 -0.42 12.27 15.36"}, "after_the_step": {"moving_atoms": "MoSiC₂H₅OCl₃", "modes_given": "19 of 39", "bands": [{"assignment": "antisymmetric C–H stretch of CH₂ on C and Mo", "at": "C119", "share_percent": 80, "mixed_with": "antisymmetric C–H stretch of CH₃ on C (20%)", "modes": 1, "harmonic_per_cm": {"r²SCAN+rVV10": 3130, "rev-vdW-DF2": 3036}, "with_anharmonicity_per_cm": 3001, "harmonic_with_D_per_cm": 2321, "normal_intensity_km_per_mol": {"r²SCAN+rVV10": 0.1, "rev-vdW-DF2": 0.0}, "bond_Å": {"r²SCAN+rVV10": 1.091, "rev-vdW-DF2": 1.1, "PBEsol": 1.104}, "force_constant_eV_per_Å2": 30.6}, {"assignment": "antisymmetric C–H stretch of CH₃ on C", "at": "C118", "modes": 2, "harmonic_per_cm": {"r²SCAN+rVV10": 3086, "rev-vdW-DF2": 2996, "PBEsol": 3013}, "range_per_cm": [3083, 3108], "with_anharmonicity_per_cm": 2956, "harmonic_with_D_per_cm": 2282, "normal_intensity_km_per_mol": {"r²SCAN+rVV10": 2.1, "rev-vdW-DF2": 2.5, "PBEsol": 1.5}, "bond_Å": {"r²SCAN+rVV10": 1.093, "rev-vdW-DF2": 1.102, "PBEsol": 1.103}, "force_constant_eV_per_Å2": 29.8}, {"assignment": "symmetric C–H stretch of CH₂ on C and Mo", "at": "C119", "modes": 1, "harmonic_per_cm": {"r²SCAN+rVV10": 3052, "rev-vdW-DF2": 2962, "PBEsol": 2946}, "with_anharmonicity_per_cm": 2923, "harmonic_with_D_per_cm": 2213, "normal_intensity_km_per_mol": {"r²SCAN+rVV10": 2.2, "rev-vdW-DF2": 1.3, "PBEsol": 0.2}, "bond_Å": {"r²SCAN+rVV10": 1.091, "rev-vdW-DF2": 1.1, "PBEsol": 1.105}, "force_constant_eV_per_Å2": 30.6}, {"assignment": "symmetric C–H stretch of CH₃ on C", "at": "C118", "modes": 1, "harmonic_per_cm": {"r²SCAN+rVV10": 3014, "rev-vdW-DF2": 2929, "PBEsol": 2942}, "with_anharmonicity_per_cm": 2884, "harmonic_with_D_per_cm": 2165, "normal_intensity_km_per_mol": {"r²SCAN+rVV10": 0.3, "rev-vdW-DF2": 0.1, "PBEsol": 0.0}, "bond_Å": {"r²SCAN+rVV10": 1.094, "rev-vdW-DF2": 1.103, "PBEsol": 1.104}, "force_constant_eV_per_Å2": 29.6}, {"assignment": "antisymmetric deformation of CH₃ on C", "at": "C118", "modes": 2, "harmonic_per_cm": {"r²SCAN+rVV10": 1473, "rev-vdW-DF2": 1429, "PBEsol": 1410}, "range_per_cm": [1468, 1480], "harmonic_with_D_per_cm": 1060, "normal_intensity_km_per_mol": {"r²SCAN+rVV10": 0.2, "rev-vdW-DF2": 0.3, "PBEsol": 2.4}}, {"assignment": "scissor of CH₂ on C and Mo", "at": "C119", "modes": 1, "harmonic_per_cm": {"r²SCAN+rVV10": 1430, "rev-vdW-DF2": 1387, "PBEsol": 1355}, "normal_intensity_km_per_mol": {"r²SCAN+rVV10": 4.4, "rev-vdW-DF2": 3.7, "PBEsol": 4.6}}, {"assignment": "umbrella of CH₃ on C", "at": "C118", "modes": 1, "harmonic_per_cm": {"r²SCAN+rVV10": 1383, "rev-vdW-DF2": 1349, "PBEsol": 1325}, "normal_intensity_km_per_mol": {"r²SCAN+rVV10": 4.5, "rev-vdW-DF2": 3.9, "PBEsol": 3.8}}, {"assignment": "rock of CH₃ on C", "at": "C118", "share_percent": 50, "mixed_with": "twist of CH₂ on C and Mo (29%)", "modes": 1, "harmonic_per_cm": {"r²SCAN+rVV10": 1226, "rev-vdW-DF2": 1187, "PBEsol": 1167}, "harmonic_with_D_per_cm": 968, "normal_intensity_km_per_mol": {"r²SCAN+rVV10": 0.0, "rev-vdW-DF2": 0.0, "PBEsol": 0.1}}, {"assignment": "wag of CH₂ on C and Mo", "at": "C119", "share_percent": 55, "mixed_with": "rock of CH₃ on C (37%)", "modes": 1, "harmonic_per_cm": {"r²SCAN+rVV10": 1167, "rev-vdW-DF2": 1134, "PBEsol": 1116}, "harmonic_with_D_per_cm": 963, "normal_intensity_km_per_mol": {"r²SCAN+rVV10": 1.3, "rev-vdW-DF2": 1.2, "PBEsol": 0.1}}, {"assignment": "C–C stretch of CH₃ on C", "at": "C118", "modes": 1, "harmonic_per_cm": {"r²SCAN+rVV10": 991, "rev-vdW-DF2": 972, "PBEsol": 1000}, "normal_intensity_km_per_mol": {"r²SCAN+rVV10": 5.1, "rev-vdW-DF2": 3.7, "PBEsol": 4.3}, "bond_Å": {"r²SCAN+rVV10": 1.524, "rev-vdW-DF2": 1.529, "PBEsol": 1.521}, "force_constant_eV_per_Å2": 17.1}, {"assignment": "Si–O stretch of O on Mo and Si", "at": "O98", "share_percent": 28, "mixed_with": "Mo–O stretch of O on Mo and Si (24%); rock of CH₃ on C (19%)", "modes": 1, "harmonic_per_cm": {"r²SCAN+rVV10": 946, "rev-vdW-DF2": 915, "PBEsol": 938}, "normal_intensity_km_per_mol": {"r²SCAN+rVV10": 160, "rev-vdW-DF2": 130, "PBEsol": 320}, "bond_Å": {"r²SCAN+rVV10": 1.662, "rev-vdW-DF2": 1.675, "PBEsol": 1.673}, "force_constant_eV_per_Å2": 16.3}, {"assignment": "rock of CH₃ on C", "at": "C118", "share_percent": 29, "mixed_with": "Si–O stretch of O on Mo and Si (28%); Mo–O stretch of O on Mo and Si (19%)", "modes": 1, "harmonic_per_cm": {"r²SCAN+rVV10": 921, "rev-vdW-DF2": 889, "PBEsol": 897}, "normal_intensity_km_per_mol": {"r²SCAN+rVV10": 210, "rev-vdW-DF2": 200, "PBEsol": 45}}, {"assignment": "twist of CH₂ on C and Mo", "at": "C119", "share_percent": 56, "mixed_with": "rock of CH₃ on C (42%)", "modes": 1, "harmonic_per_cm": {"r²SCAN+rVV10": 903, "rev-vdW-DF2": 867, "PBEsol": 842}, "harmonic_with_D_per_cm": 647, "normal_intensity_km_per_mol": {"r²SCAN+rVV10": 0.7, "rev-vdW-DF2": 0.0, "PBEsol": 5.0}}, {"assignment": "rock of CH₂ on C and Mo", "at": "C119", "share_percent": 78, "modes": 1, "harmonic_per_cm": {"r²SCAN+rVV10": 749, "rev-vdW-DF2": 710, "PBEsol": 667}, "harmonic_with_D_per_cm": 552, "normal_intensity_km_per_mol": {"r²SCAN+rVV10": 0.0, "rev-vdW-DF2": 0.0, "PBEsol": 0.1}}, {"assignment": "Mo–C stretch of CH₂ on C and Mo", "at": "C119", "modes": 1, "harmonic_per_cm": {"r²SCAN+rVV10": 532, "rev-vdW-DF2": 509, "PBEsol": 505}, "harmonic_with_D_per_cm": 482, "normal_intensity_km_per_mol": {"r²SCAN+rVV10": 3.9, "rev-vdW-DF2": 3.4, "PBEsol": 5.5}, "bond_Å": {"r²SCAN+rVV10": 2.099, "rev-vdW-DF2": 2.111, "PBEsol": 2.095}, "force_constant_eV_per_Å2": 9.5}, {"assignment": "Mo–Cl stretch of Cl on Mo", "at": "Cl115", "coupling_percent": 8, "modes": 1, "harmonic_per_cm": {"r²SCAN+rVV10": 416, "rev-vdW-DF2": 407, "PBEsol": 412}, "harmonic_with_D_per_cm": 415, "normal_intensity_km_per_mol": {"r²SCAN+rVV10": 12, "rev-vdW-DF2": 12, "PBEsol": 16}, "bond_Å": {"r²SCAN+rVV10": 2.252, "rev-vdW-DF2": 2.256, "PBEsol": 2.248}, "force_constant_eV_per_Å2": 14.2}, {"assignment": "antisymmetric Mo–Cl stretch of Cl on Mo", "at": "Cl114", "coupling_percent": 28, "modes": 1, "harmonic_per_cm": {"r²SCAN+rVV10": 373, "rev-vdW-DF2": 369, "PBEsol": 379}, "harmonic_with_D_per_cm": 371, "normal_intensity_km_per_mol": {"r²SCAN+rVV10": 7.0, "rev-vdW-DF2": 2.9, "PBEsol": 0.0}, "bond_Å": {"r²SCAN+rVV10": 2.296, "rev-vdW-DF2": 2.297, "PBEsol": 2.278}, "force_constant_eV_per_Å2": 10.7}], "strongest_left_out_for_their_coupling": ["Mo–O stretch of O on Mo and Si", "skeletal bend at Mo on C, three Cl and O"], "agreement": "rev-vdW-DF2's wavenumbers lie a mean 3.0% below r²SCAN+rVV10's, and it agrees on the order of 23 of 23 pairs of bands 20 to 200 cm⁻¹ apart. PBEsol's wavenumbers lie a mean 3.5% below r²SCAN+rVV10's, and it agrees on the order of 20 of 20 pairs of bands 20 to 200 cm⁻¹ apart.", "positions_Å": "Si74 1.19 10.54 11.05; O98 1.19 11.18 12.58; Mo112 1.41 10.70 14.32; Cl113 2.68 12.68 14.79; Cl114 0.07 8.85 14.14; Cl115 3.07 9.47 15.21; C118 -0.98 12.23 14.78; C119 0.00 11.48 15.67; H120 -1.75 12.70 15.40; H121 -0.49 13.02 14.22; H122 -1.49 11.57 14.07; H123 -0.47 10.64 16.19; H124 0.51 12.14 16.37"}, "difference_spectrum": {"about": "r²SCAN+rVV10's harmonic spectrum of the moving groups alone, after the step less before, for a field along the normal, with Gaussian lines 20 cm⁻¹ wide at half height. These are its largest peaks above 1060 cm⁻¹ that come from the bands given, each as the km/mol of one line of the same height. A band that only shifts makes a loss beside a gain, though one of the two can be too low or too weak to be listed. Gases aren't included. Nor are any groups that were held, whose intensities can change by as much or more, as an adsorbate screens or turns them.", "peaks": [{"per_cm": 3083, "gain": 2.0, "mostly": "antisymmetric C–H stretch of CH₃ on C"}, {"per_cm": 3052, "gain": 2.2, "mostly": "symmetric C–H stretch of CH₂ on C and Mo"}, {"per_cm": 1430, "gain": 4.4, "mostly": "scissor of CH₂ on C and Mo"}, {"per_cm": 1383, "gain": 4.5, "mostly": "umbrella of CH₃ on C"}, {"per_cm": 1167, "gain": 1.3, "mostly": "wag of CH₂ on C and Mo"}], "held_groups": "By PBEsol's forces in fields of ±0.1 V/Å, and with each bond as a local mode, the held bonds' stretches' summed normal intensity goes from 323 to 310 km/mol for 7 O–H."}, "notes": ["The runs before the step had spin. They started from the moments of our DFT code's search for the lowest electronic state, and r²SCAN+rVV10's held the total moment at 1 μB. No other state was tried in VASP.", "In PBEsol's structure after the step, bonds point up to 26° away from their directions in r²SCAN+rVV10's (most of all C118–H121), so the two methods' values are for different conformers.", "The runs after the step had spin. They started from the moments of our DFT code's search for the lowest electronic state, and r²SCAN+rVV10's held the total moment at 1 μB. No other state was tried in VASP.", "Each run's warm-up is at the atoms' fixed density, where VASP warns that the stress and forces aren't correct. Those forces aren't used."], "run_times": ["r²SCAN+rVV10 relaxation in VASP, after a rough warm-up in PBEsol, 2 runs (116 to 122 atoms): 1,203 to 1,636 s each on 32 vCPUs (AMD EPYC).", "r²SCAN+rVV10 force constants and dipole derivatives by finite differences in VASP, after a rough warm-up in PBEsol, 8 runs (116 to 122 atoms): 3,364 to 17,469 s each on 32 vCPUs (AMD EPYC, Intel Xeon).", "rev-vdW-DF2 relaxation in VASP, after a rough warm-up in PBEsol, 2 runs (116 to 122 atoms): 3,281 to 3,365 s each on 16 vCPUs (AMD EPYC).", "rev-vdW-DF2 force constants and dipole derivatives by finite differences in VASP, after a rough warm-up in PBEsol, 5 runs (116 to 122 atoms): 2,133 to 21,864 s each on 16 vCPUs (AMD EPYC).", "PBEsol relaxation in VASP, after a rough warm-up in PBEsol, 2 runs (116 to 122 atoms): 2,756 to 6,853 s each on 16 vCPUs (AMD EPYC).", "PBEsol force constants and dipole derivatives by finite differences in VASP, after a rough warm-up in PBEsol, 5 runs (116 to 122 atoms): 1,588 to 14,368 s each on 16 vCPUs (AMD EPYC).", "PBEsol forces in two fields along the normal in VASP, after a rough warm-up in PBEsol, 2 runs (116 to 122 atoms): 891 to 1,263 s each on 16 vCPUs (AMD EPYC, Intel Xeon)."]}